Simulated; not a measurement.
{"formula": "BaAsF", "space_group": "Cmcm", "property": "band gap", "method": {"name": "HSE06, without phonons or spin–orbit coupling", "program": "dft", "known_error": "In our tests HSE06 closed several narrow gaps, of up to 0.3 eV, and an optical one of 0.75 eV. A zero can also be false where the real crystal has a lower symmetry."}, "notes": ["The calculation keeps the crystal's symmetry, so it could miss a gap that needs orbitals or charges to order, or atoms to pair."], "values": {"band_gap_eV": 0.0}, "structure": {"cell": {"a": 4.471, "b": 14.614, "c": 4.336}, "sites": [["Ba", "4c", 0, 0.1503, 0.25], ["As", "4c", 0, 0.4586, 0.25], ["F", "4c", 0, 0.7463, 0.25]], "relaxed_in": "r²SCAN+rVV10", "starting_structure": "a calculated one from the Alexandria database"}, "ground_state": {"method": "r²SCAN+rVV10", "program": "dft", "energy_above_hull_meV_per_atom": 0, "band_gap_eV": 0.0, "magnetic_order": "none"}, "run_times": {"this_property": ["HSE06 single point with band energies (6 atoms, 100 k-points, bands at 8 k-points): 95 s on 16 vCPUs (AMD EPYC)."]}}